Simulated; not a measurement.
{"formula": "CsMo3O8", "space_group": "P-3m1", "property": "effective masses", "method": {"name": "r²SCAN+U without spin–orbit coupling or phonons, as the bare bands' conductivity masses, averaged over each edge's carriers at 300 K", "program": "The DFT code and BoltzTraP2 26.3.1", "known_error": "We have no test on magnets, whose masses depend strongly on the functional and the U."}, "notes": ["A carrier's mass is the harmonic mean over directions.", "The distance to the next band is the least at one k-point, among the states within 0.1 eV of the edge.", "The masses are averaged over magnetic domains.", "The moments are held in their order, which a real crystal may have lost at 300 K. Another order, even of nearly the same energy, can halve or double a heavy mass.", "Values are capped at 50 mₑ. A heavier mass is only rough, and the interpolation's noise can make it far too light.", "These masses can depend strongly on the U, and with the same U two codes differed by a quarter in one of our tests. Real carriers in such a crystal may hop as small polarons, which are left out.", "The remaining notes are on the crystal's structure and ground state.", "The gap in r²SCAN+U may be too narrow, but a U on Mo or W can also open a gap in a crystal that is really a metal.", "r²SCAN+U can choose the wrong magnetic order, or give one to a crystal that really has none."], "caution": "The crystal's structure or ground state is in some doubt; see the notes after the results.", "values": {"electron_mass_mₑ": 2.6, "electron_masses_by_direction_mₑ": {"in the ab plane": 1.8, "along c": 24}, "electron_density_of_states_mass_mₑ": 5.2, "effective_density_of_conduction_states_at_300_K_per_cm3": 3e+20, "distance_to_the_next_conduction_band_of_its_spin_eV": 0.09, "hole_mass_mₑ": 2.9, "hole_masses_by_direction_mₑ": {"in the ab plane": 1.9, "along c": "over 50"}, "hole_density_of_states_mass_mₑ": 7.2, "effective_density_of_valence_states_at_300_K_per_cm3": 4.8e+20, "distance_to_the_next_valence_band_of_its_spin_eV": 0.14}, "structure": {"cell": {"a": 5.842, "c": 8.045}, "sites": [["Cs", "1a", 0, 0, 0], ["Mo", "1b", 0, 0, 0.5], ["Mo", "2d", "1/3", "2/3", 0.2777], ["O", "2d", "1/3", "2/3", 0.0633], ["O", "6i", 0.1662, 0.8338, 0.3472]], "relaxed_in": "r²SCAN+U (U = 2.7 eV on Mo)", "starting_structure": "a calculated one from the Open Quantum Materials Database"}, "ground_state": {"method": "r²SCAN+U", "program": "dft", "energy_above_hull_meV_per_atom": 0, "magnetic_order": "antiferromagnetic"}, "notes_on_the_results": {"notes": ["Holes: 1.92 mₑ in the ab plane and over 1600 along c, with a harmonic mean of 2.88. Their density-of-states mass, with all bands and valleys, is 7.19 mₑ. At the edge's own wavevector, the next band of its spin lies 0.25 eV lower. Among the states within 0.1 eV of the edge, that vertical distance falls to about 0.14 eV.", "The magnetic cell is twice as large as the crystal's primitive cell. That folds the bands, so the next band can be the same one, brought from another wavevector.", "The remaining notes are on the crystal's structure and ground state.", "A non-collinear magnetic order, of which none was calculated, is likely to be lower."]}, "run_times": {"this_property": ["r²SCAN+U single point with band energies, 6 runs (24 atoms, 144 k-points, spin-polarised): from 24 s (bands at 1 k-point) to 3.5 min (bands at 320 k-points) on 16 vCPUs, summing to 11 min.", "BoltzTraP2, band interpolation and Boltzmann transport (24 atoms, 14 bands, 541 irreducible k-points): 6 s on 4 vCPUs (Intel Xeon).", "Together these used 3.1 vCPU-hours."]}}